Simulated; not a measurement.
{"formula": "BeO", "crystal": "BeO", "space_group": "P6_3mc", "property": "how much a point defect lowers the lattice thermal conductivity", "of": {"defect": "B on Be's site", "site": "2b (0.3333, 0.6667, 0.0001)", "charge": 1, "unpaired_electrons": 0, "guest's_distance_from_that_site_in_r²SCAN_Å": 0.0, "masses_amu": {"B": 10.8, "Be": 9.0}, "1e20_per_cm3_as_percent_of_the_atoms": 0.069}, "series": ["Defects on Be's site in BeO, at a charge of +1, as scatterers of heat", "B on Be's site in BeO, at each charge, as a scatterer of heat", "B on Be's site in different crystals, at a charge of +1, as a scatterer of heat"], "method": {"programs": "VASP 6.6.1 for the forces, phono3py 4.13 for three-phonon scattering and the Boltzmann equation, FourPhonon 1.3 for four-phonon scattering, and our own scripts for the sum over the three lowest branches, isotope scattering (by Tamura's formula), relaxations, force constants and T-matrix", "steps": ["The defect's spin and starting structure were taken from a separate search of ours in VASP, among several structures. By that search's energies in r²SCAN, set against HSE06's band edges, this is its stable charge for Fermi levels from 0 to 7.53 eV above the valence-band top, in a gap of 9.56 eV.", "It was relaxed in r²SCAN in supercells of 72 and 192 sites, and from r²SCAN's structure in HSE06 and in PBEsol in 72, each at that method's own lattice constants, in a uniform background charge. Since one k-point can distort a defect in the small supercell, r²SCAN relaxed it there with 3 symmetric ones, and the force that one alone then leaves was taken out of the other two methods' relaxations. Its distances and stretching constants are given for the large supercell in r²SCAN, and for the small one in the other two.", "In each of those, force constants were calculated for the guest and its first neighbours, and for any far-moved or spin-bearing atoms and their neighbours, by moves of ±0.02 Å, with symmetry used for equivalent atoms. In r²SCAN's small supercell that was done for the nearest 18 atoms, out to about the second neighbours, and every method takes the outer ones' part from there. HSE06 and PBEsol take the change from the small supercell to the large one from r²SCAN. Further out, to about 7 Å, the change in the force constants comes from the defect's strain and the pure crystal's third-order constants.", "Each phonon's rate of scattering is the T-matrix's, which holds to all orders for one defect in an endless crystal (after Mingo and others, 2010). It's averaged over the defect's orientations, multiplied by the concentration, and added to the phonon's other rates. A rate that is given for a frequency is a weighted mean over the phonons within about 12% of it, each scaled to it as the fourth power (or within about 20% and as the square, for the pure crystal's). So near a sharp resonance it can be far from the rate at that very frequency. Mass and bonds interfere, so their separate parts don't add up to the whole. A resonance here is a frequency at which one scattering channel's phase shift rises through an odd multiple of π/2, where that channel scatters as strongly as it can. It may be sharp or very broad, and is counted only if the shift goes on by at least 0.1π before it falls back. The shifts are found with the crystal's spectrum smoothed over about 0.2% of its highest frequency, so a resonance that needs a sharper feature of that spectrum, such as a flat band's edge, isn't counted. In 200 tests on coarser grids of frequencies and wavevectors, 96% gave the same result within 3%. In the others the lowest resonance moved by up to 60%, or was found on only one grid.", "The pure crystal was relaxed in each method, at 0 K and with no thermal expansion. HSE06's was relaxed in r²SCAN with the hybrid's change in the forces and stress added, as found in a supercell of 72 atoms.", "Its harmonic force constants come from moving each atom by ±0.02 Å, in r²SCAN in a supercell of 192 atoms. HSE06's and PBEsol's are those, plus the method's own difference from r²SCAN in 72 atoms. Each supercell has one k-point, away from Γ, and a cutoff of 420 eV. The dipoles' long-range part has VASP's Born charges in PBEsol, and the electronic permittivity in r²SCAN from our DFT code. It's multiplied by 0.97 in HSE06 and 0.87 in PBEsol, as fitted to their distant force constants.", "Its third- and fourth-order constants were fitted to the forces in small, randomly shaken supercells, in r²SCAN and in PBEsol. HSE06 has no fit of its own. It takes r²SCAN's, with the third order multiplied by 1.06, the ratio of the two methods' cubic forces in one shaken supercell.", "The conductivity is the lattice's alone, with three-phonon, four-phonon and natural isotope scattering, and is a mean over directions unless one is named. Relaxation times were summed over a mesh of 10,625 wavevectors, except in the three lowest branches, which our own script summed over 6,000 distinct ones that crowd towards Γ. There the three- and four-phonon rates are interpolated, with the three-phonon ones near Γ calculated on meshes two and four times as fine. For longer waves than were calculated, both are taken to fall as the square of the frequency. What the full solution of the Boltzmann equation adds to the relaxation times' result was taken from a mesh of 2,025 wavevectors, and the tunnelling between branches was added."], "known_error": "This method missed our pass mark against measurements at 300 K. For 11 impurities that give few free carriers, r²SCAN's added thermal resistivity is typically off by a factor of 1.6, either way, where the mark was 1.5. The worst three are off by 2.5 to 3, and the conductivity itself typically by 22%. Of 21 pairs of their samples that differ clearly, 15 are in the right order. A twelfth impurity gave no result. No oxide is in that check. It's much worse for dopants that give free carriers. For five in Si, 3C-SiC and GaN, the measured added resistivity is typically four times r²SCAN's, and can be far more, probably because the carriers' own scattering is left out. So these values aren't those of a crystal with that many free carriers. The change in the force constants is cut off beyond the nearest atoms, in every method alike. Against r²SCAN's own forces for a frozen sound wave, on ten dopants, that put the bonds' part of the scattering off by about 10% in the middle of the acoustic band, and by a typical factor of 1.5 (2.7 at worst) at the lowest frequencies tested, either way. Against published calculations of 12 defects, r²SCAN's added resistivity is within 40% for nine. For three shallow dopants it's about two to four times smaller than theirs, which we haven't explained."}, "results": {"r²SCAN": {"mean_conductivity_at_300_K_without_free_carriers_W_per_m_K": {"pure": 348, "1e17 per cm³": 348, "1e18 per cm³": 346, "1e19 per cm³": 330, "1e20 per cm³": 248, "1e21 per cm³": 133}, "defects_per_cm3_that_lower_it_by": {"a tenth": 2.2e+19, "half": 3.9e+20}, "with_1e20_defects_per_cm3": {"fall_at_300_K_percent": 29, "added_thermal_resistivity_at_300_K_m_K_per_kW": 1.2, "conductivity_at_300_K_with_part_of_the_scattering_W_per_m_K": {"the change of mass alone": 344, "the change of the bonds alone": 249}, "other_conductivities_W_per_m_K": {"across c, at 300 K": {"pure": 346, "with_defects": 249}, "along c, at 300 K": {"pure": 353, "with_defects": 246}, "at 200 K": {"pure": 692, "with_defects": 447}, "at 400 K": {"pure": 228, "with_defects": 177}, "at 600 K": {"pure": 131, "with_defects": 112}, "with boundaries that limit free paths to 20 nm, at 300 K": {"pure": 55.0, "with_defects": 48.4}, "with boundaries that limit free paths to 100 nm, at 300 K": {"pure": 155, "with_defects": 118}, "with boundaries that limit free paths to 1000 nm, at 300 K": {"pure": 291, "with_defects": 205}}, "below_which_half_of_the_heat_is_carried_by_relaxation_times_at_300_K": {"frequency_THz": {"pure": 11}, "free_path_nm": {"pure": 87}}, "mean_scattering_rates_of_phonons_at_300_K_per_ns": {"3 THz": {"by_the_defects": 0.035, "by_their_mass_alone": 0.0019, "by_their_bonds_alone": 0.031, "in_the_pure_crystal": 11}, "4 THz": {"by_the_defects": 0.15, "by_their_mass_alone": 0.0062, "by_their_bonds_alone": 0.13, "in_the_pure_crystal": 22}, "6 THz": {"by_the_defects": 1.2, "by_their_mass_alone": 0.035, "by_their_bonds_alone": 1.1, "in_the_pure_crystal": 56}, "8 THz": {"by_the_defects": 5.3, "by_their_mass_alone": 0.13, "by_their_bonds_alone": 5.0, "in_the_pure_crystal": 85}, "12 THz": {"by_the_defects": 42, "by_their_mass_alone": 1.1, "by_their_bonds_alone": 42, "in_the_pure_crystal": 73}, "16 THz": {"by_the_defects": 100, "by_their_mass_alone": 1.2, "by_their_bonds_alone": 100, "in_the_pure_crystal": 89}}}, "lowest_resonance": {"frequency_THz": 17}, "the_guest's_neighbours": [{"to": "3 O", "distance_Å": 1.51, "stretching_constant_eV_per_Å2": 7.4}, {"to": "1 O", "distance_Å": 1.51, "stretching_constant_eV_per_Å2": 7.0}], "Be's_neighbours_in_the_pure_crystal": [{"to": "3 O", "distance_Å": 1.64, "stretching_constant_eV_per_Å2": 5.0}, {"to": "1 O", "distance_Å": 1.65, "stretching_constant_eV_per_Å2": 4.6}], "principal_stiffnesses_against_moving_that_atom_alone_eV_per_Å2": {"B": [27.9, 28.8, 28.8], "Be in the pure crystal": [15.8, 16.9, 16.9]}}, "HSE06": {"mean_conductivity_at_300_K_without_free_carriers_W_per_m_K": {"pure": 377, "1e17 per cm³": 377, "1e18 per cm³": 375, "1e19 per cm³": 358, "1e20 per cm³": 270, "1e21 per cm³": 144}, "defects_per_cm3_that_lower_it_by": {"a tenth": 2.2e+19, "half": 4e+20}, "with_1e20_defects_per_cm3": {"fall_at_300_K_percent": 28, "added_thermal_resistivity_at_300_K_m_K_per_kW": 1.1, "conductivity_at_300_K_with_part_of_the_scattering_W_per_m_K": {"the change of mass alone": 373, "the change of the bonds alone": 270}, "other_conductivities_W_per_m_K": {"across c, at 300 K": {"pure": 374, "with_defects": 271}, "along c, at 300 K": {"pure": 385, "with_defects": 269}, "at 200 K": {"pure": 749, "with_defects": 490}, "at 400 K": {"pure": 249, "with_defects": 193}, "at 600 K": {"pure": 146, "with_defects": 124}, "with boundaries that limit free paths to 20 nm, at 300 K": {"pure": 56.8, "with_defects": 50.1}, "with boundaries that limit free paths to 100 nm, at 300 K": {"pure": 162, "with_defects": 125}, "with boundaries that limit free paths to 1000 nm, at 300 K": {"pure": 312, "with_defects": 220}}, "below_which_half_of_the_heat_is_carried_by_relaxation_times_at_300_K": {"frequency_THz": {"pure": 11}, "free_path_nm": {"pure": 92}}, "mean_scattering_rates_of_phonons_at_300_K_per_ns": {"3 THz": {"by_the_defects": 0.036, "by_their_mass_alone": 0.0019, "by_their_bonds_alone": 0.032, "in_the_pure_crystal": 12}, "4 THz": {"by_the_defects": 0.15, "by_their_mass_alone": 0.006, "by_their_bonds_alone": 0.13, "in_the_pure_crystal": 22}, "6 THz": {"by_the_defects": 1.1, "by_their_mass_alone": 0.034, "by_their_bonds_alone": 1.1, "in_the_pure_crystal": 51}, "8 THz": {"by_the_defects": 5.1, "by_their_mass_alone": 0.13, "by_their_bonds_alone": 4.9, "in_the_pure_crystal": 75}, "12 THz": {"by_the_defects": 41, "by_their_mass_alone": 1.1, "by_their_bonds_alone": 42, "in_the_pure_crystal": 73}, "16 THz": {"by_the_defects": 82, "by_their_mass_alone": 1.1, "by_their_bonds_alone": 83, "in_the_pure_crystal": 85}}}, "lowest_resonance": {"frequency_THz": 17}, "the_guest's_neighbours": [{"to": "4 O", "distance_Å": 1.51, "stretching_constant_eV_per_Å2": 7.9}], "Be's_neighbours_in_the_pure_crystal": [{"to": "3 O", "distance_Å": 1.64, "stretching_constant_eV_per_Å2": 5.5}, {"to": "1 O", "distance_Å": 1.65, "stretching_constant_eV_per_Å2": 5.1}], "principal_stiffnesses_against_moving_that_atom_alone_eV_per_Å2": {"B": [29.4, 30.2, 30.2], "Be in the pure crystal": [16.7, 17.8, 17.8]}}, "PBEsol": {"mean_conductivity_at_300_K_without_free_carriers_W_per_m_K": {"pure": 366, "1e17 per cm³": 366, "1e18 per cm³": 365, "1e19 per cm³": 350, "1e20 per cm³": 269, "1e21 per cm³": 144}, "defects_per_cm3_that_lower_it_by": {"a tenth": 2.5e+19, "half": 4.4e+20}, "with_1e20_defects_per_cm3": {"fall_at_300_K_percent": 27, "added_thermal_resistivity_at_300_K_m_K_per_kW": 0.99, "conductivity_at_300_K_with_part_of_the_scattering_W_per_m_K": {"the change of mass alone": 363, "the change of the bonds alone": 269}, "other_conductivities_W_per_m_K": {"across c, at 300 K": {"pure": 362, "with_defects": 269}, "along c, at 300 K": {"pure": 376, "with_defects": 269}, "at 200 K": {"pure": 738, "with_defects": 492}, "at 400 K": {"pure": 241, "with_defects": 191}, "at 600 K": {"pure": 140, "with_defects": 121}, "with boundaries that limit free paths to 20 nm, at 300 K": {"pure": 55.7, "with_defects": 49.2}, "with boundaries that limit free paths to 100 nm, at 300 K": {"pure": 158, "with_defects": 122}, "with boundaries that limit free paths to 1000 nm, at 300 K": {"pure": 301, "with_defects": 216}}, "below_which_half_of_the_heat_is_carried_by_relaxation_times_at_300_K": {"frequency_THz": {"pure": 10}, "free_path_nm": {"pure": 91}}, "mean_scattering_rates_of_phonons_at_300_K_per_ns": {"3 THz": {"by_the_defects": 0.044, "by_their_mass_alone": 0.0021, "by_their_bonds_alone": 0.04, "in_the_pure_crystal": 12}, "4 THz": {"by_the_defects": 0.18, "by_their_mass_alone": 0.0068, "by_their_bonds_alone": 0.17, "in_the_pure_crystal": 22}, "6 THz": {"by_the_defects": 1.4, "by_their_mass_alone": 0.038, "by_their_bonds_alone": 1.3, "in_the_pure_crystal": 49}, "8 THz": {"by_the_defects": 6.3, "by_their_mass_alone": 0.15, "by_their_bonds_alone": 6.0, "in_the_pure_crystal": 70}, "12 THz": {"by_the_defects": 44, "by_their_mass_alone": 1.0, "by_their_bonds_alone": 45, "in_the_pure_crystal": 74}, "16 THz": {"by_the_defects": 88, "by_their_mass_alone": 0.97, "by_their_bonds_alone": 89, "in_the_pure_crystal": 94}}}, "lowest_resonance": {"frequency_THz": 17}, "the_guest's_neighbours": [{"to": "4 O", "distance_Å": 1.51, "stretching_constant_eV_per_Å2": 7.6}], "Be's_neighbours_in_the_pure_crystal": [{"to": "3 O", "distance_Å": 1.65, "stretching_constant_eV_per_Å2": 5.6}, {"to": "1 O", "distance_Å": 1.65, "stretching_constant_eV_per_Å2": 5.1}], "principal_stiffnesses_against_moving_that_atom_alone_eV_per_Å2": {"B": [27.5, 28.3, 28.3], "Be in the pure crystal": [16.0, 17.0, 17.0]}}}, "agreement": "At 300 K, 1e20 of these defects per cm³ lower the mean conductivity by 29% in r²SCAN, 28% in HSE06 and 27% in PBEsol. So the methods agree closely on the added resistivity, whose largest value is 1.17 times the smallest. Beside that of the Be that it replaces, the guest's mean stiffness is 72% higher in r²SCAN, 72% higher in HSE06 and 68% higher in PBEsol. In every method the change of the bonds alone scatters more than that of mass. The lowest resonance is at 17 THz in r²SCAN, 17 THz in HSE06 and 17 THz in PBEsol.", "structure": {"host": {"cell_in_Å": {"r²SCAN": {"a": 2.693, "c": 4.374}, "HSE06": {"a": 2.684, "c": 4.36}, "PBEsol": {"a": 2.694, "c": 4.376}}, "sites_in_r²SCAN": [["Be", "2b", 0.3333, 0.6667, 0.0001], ["O", "2b", 0.3333, 0.6667, 0.3779]], "starting_structure": "a measured one from the Crystallography Open Database"}, "the_guest's_place_in_r²SCAN_as_fractions_of_the_cell": [0.333, 0.667, 0.001], "nearby_atoms_in_r²SCAN_in_Å_from_the_guest_with_x_along_a_and_y_in_the_plane_of_a_and_b": [["B", 0.0, 0.0, 0.0], ["O", 0.0, 0.0, 1.51], ["O", 1.23, -0.71, -0.5], ["O", 0.0, 1.42, -0.5], ["O", -1.23, -0.71, -0.5], ["Be", 1.38, -0.79, 2.18], ["Be", 0.0, 1.59, 2.18], ["Be", -1.38, -0.79, 2.18], ["Be", 1.33, -0.77, -2.23], ["Be", -1.38, 2.33, 0.01], ["Be", 0.0, 1.54, -2.23], ["Be", 1.33, -2.36, 0.01], ["Be", 2.71, 0.03, 0.01], ["Be", 1.38, 2.33, 0.01], ["Be", -2.71, 0.03, 0.01], ["Be", -1.33, -0.77, -2.23], ["Be", -1.33, -2.36, 0.01], ["O", 0.0, 0.0, -2.75]]}, "notes": {"on all the methods": ["These values are for this defect alone, spread at random, with no clusters or precipitates. The higher concentrations may be far more than the crystal can dissolve.", "A charged defect comes with free carriers or with other defects that balance its charge, and their own scattering is left out, as is any heat that carriers conduct. For a shallow dopant, the free carriers can scatter more than the dopant does.", "The charge's pull on the ions is included only within the supercell. In 16 tests in r²SCAN, carrying it on to 11 Å by Coulomb's law typically raised the added resistivity by about 10% (from −4 to +21%), so it's probably a little low here, unless other charges screen that pull. The rates at the lowest frequencies typically rose by half, and at most nearly threefold, while some others fell. In 56 more tests it moved the lowest resonance by over 10% in about a tenth, and at most by a factor of two.", "Spin–orbit coupling is left out.", "In r²SCAN, the added resistivity at 1e20 per cm³ changes by 0.86% without the finest mesh of wavevectors, by relaxation times, and by 4.5% if the second neighbours' own force constants come from the strain alone.", "The pure crystal's own force constants and scattering rates were calculated once beforehand, in 112 core-hours, which the runs below leave out.", "VASP prints its BRMIX warning once in a charged cell's first, rough run, since that starts from neutral atoms' density. That one is harmless."]}, "run_times": ["r²SCAN relaxation in VASP (72 atoms): 185 s on 32 vCPUs (AMD EPYC).", "r²SCAN relaxation in VASP, 2 runs (72 to 192 atoms): 54 to 582 s each on 16 vCPUs (AMD EPYC, Intel Xeon).", "r²SCAN force constants in VASP, 3 runs (72 to 192 atoms): 744 to 2,187 s each on 16 vCPUs (AMD EPYC).", "the change in the force constants, and the supercell's stability, 4 runs: 1 to 3 s each on 4 vCPUs (AMD EPYC, Intel Xeon).", "the T-matrix, and the Boltzmann equation in phono3py, 3 runs: 183 to 357 s each on 16 vCPUs (AMD EPYC).", "the scattering's phase shifts, for any resonances, 3 runs: 73 to 80 s each on 16 vCPUs (AMD EPYC).", "HSE06 relaxation in VASP (72 atoms): 187 s on 16 vCPUs (AMD EPYC).", "HSE06 force constants in VASP (72 atoms): 899 s on 16 vCPUs (Intel Xeon).", "PBEsol relaxation in VASP (72 atoms): 42 s on 16 vCPUs (AMD EPYC).", "PBEsol force constants in VASP (72 atoms): 207 s on 16 vCPUs (Intel Xeon)."]}